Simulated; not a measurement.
{"material": "amorphous Si₀.₆Zr₀.₄O₂ on Ge", "family": "amorphous insulators on silicon, germanium and other cubic channels", "design": {"channel": "Ge", "host": "Si", "guest": "Zr", "share": 0.4, "nitrogen": 0}, "what": "one cell of amorphous Si₀.₆Zr₀.₄O₂", "formula": "Zr14O70Si21", "method": "Quenched from the melt with the learned potential PET-MAD, which also gave the vibrations, and relaxed with its cell in r²SCAN (our DFT code). The gap with vibrations is from one snapshot, so its difference from the gap at rest is noisy. A gap is at Γ. It passes over one filled level for every 20 anions, and up to as many empty ones that are spread over fewer than ten atoms. The optical permittivity is from r²SCAN in VASP.", "check_against_measurements": {"summary": "This method failed its check, against internal photoemission from one group on 12 channels and photoemission from seven groups on silicon. Between channels, a change in the insulator's conduction edge over the channel's valence edge was 0.68 eV off (root mean square), where 0.5 was allowed and predicting no change gives 0.70. A change of insulator was 0.69 eV off for electrons, against 0.64, and 0.87 for holes, against 0.92. Without silica, both were about twice as far off as predicting no change. Against internal photoemission, the conduction edges of insulators other than silica lay 0.5 eV too low on silicon, on average, and 0.5 eV too high on germanium. Barriers for holes were 0.7 eV too high on average, and Al₂O₃'s and HfO₂'s on silicon 0.9 to 2.3 eV too high. Nine of the alloy channels weren't compared, SiGe among them. The channel's gap, which the barrier for electrons subtracts, is unchecked, as are the density, the permittivity and the bonds.", "properties": {}}, "caveats": ["By our own rule, a cell is partly crystallised if its cations' strongest Bragg peak is over half a perfect crystal's. Glassy ones have 0.15 to 0.4 of it, and some lie between.", "The hybrid's gaps of these glasses can miss those of real films by about 2 eV either way. Silica's is 9.9 eV against a measured 8.9 (Afanas'ev and Stesmans, 2000)."], "quench_ps": 13.8, "partly_crystallised": false, "density_g_cm3": 3.154, "optical_permittivity_zz": 2.789, "gap_ev": {"r2scan": 4.556, "hse06": 5.691, "dielectric_dependent_pbe0": 7.543, "dielectric_dependent_pbe0_with_vibrations": 7.607}, "cations": {"Si": {"anions_around": 4.0, "median_bond_angstrom": 1.618}, "Zr": {"anions_around": 5.643, "median_bond_angstrom": 2.061}}, "largest_force_left_ev_angstrom": 0.048, "structure_from_learned_potential": {"lattice_angstrom": [[11.611, 0.0, 0.0], [0.0, 11.611, 0.0], [0.0, 0.0, 11.611]], "sites_fractional": [["O", 0.472, 0.8733, 0.7456], ["O", 0.6366, 0.7446, 0.636], ["O", 0.0358, 0.8745, 0.8398], ["O", 0.5805, 0.4909, 0.246], ["O", 0.7036, 0.9373, 0.9867], ["O", 0.6592, 0.1166, 0.8296], ["O", 0.7002, 0.9074, 0.7665], ["Zr", 0.3664, 0.8245, 0.1279], ["Zr", 0.0894, 0.9646, 0.2309], ["O", 0.4653, 0.2681, 0.6523], ["Si", 0.7335, 0.4858, 0.8257], ["O", 0.3787, 0.5316, 0.0533], ["O", 0.3237, 0.9331, 0.5781], ["Zr", 0.7978, 0.8707, 0.3395], ["Zr", 0.1899, 0.5474, 0.4692], ["O", 0.7024, 0.737, 0.4075], ["Si", 0.5978, 0.8687, 0.6806], ["O", 0.1066, 0.1788, 0.5602], ["O", 0.0805, 0.807, 0.6292], ["O", 0.4698, 0.9482, 0.3832], ["Si", 0.8784, 0.5792, 0.0384], ["Si", 0.7282, 0.9993, 0.865], ["Si", 0.6349, 0.9203, 0.1049], ["O", 0.947, 0.6979, 0.0205], ["O", 0.1915, 0.4201, 0.125], ["O", 0.3132, 0.5407, 0.2769], ["Si", 0.0394, 0.6963, 0.2993], ["O", 0.8649, 0.024, 0.875], ["O", 0.8254, 0.5268, 0.9247], ["O", 0.0354, 0.2846, 0.0247], ["Si", 0.5485, 0.3728, 0.1832], ["O", 0.4071, 0.3526, 0.1882], ["O", 0.0839, 0.7291, 0.4315], ["O", 0.4637, 0.7106, 0.2214], ["Zr", 0.1926, 0.502, 0.7732], ["O", 0.942, 0.3306, 0.2842], ["Si", 0.9817, 0.0076, 0.8044], ["O", 0.2685, 0.2125, 0.9444], ["O", 0.9353, 0.127, 0.3875], ["Si", 0.0813, 0.4128, 0.0379], ["O", 0.5834, 0.3988, 0.0518], ["O", 0.6208, 0.2618, 0.2276], ["O", 0.3484, 0.5272, 0.5366], ["Zr", 0.1297, 0.1453, 0.0014], ["Si", 0.695, 0.1689, 0.1533], ["Si", 0.3214, 0.4594, 0.1573], ["Si", 0.4531, 0.2491, 0.5159], ["O", 0.5333, 0.1491, 0.4622], ["O", 0.2198, 0.3276, 0.6858], ["O", 0.8976, 0.6714, 0.5611], ["Zr", 0.6652, 0.6354, 0.2729], ["O", 0.6891, 0.8193, 0.1897], ["Si", 0.5726, 0.0155, 0.4527], ["Zr", 0.7262, 0.6178, 0.5675], ["O", 0.9024, 0.6985, 0.292], ["O", 0.693, 0.2059, 0.02], ["O", 0.3467, 0.444, 0.8211], ["O", 0.1132, 0.9591, 0.0524], ["O", 0.2807, 0.9286, 0.2314], ["O", 0.924, 0.8812, 0.4771], ["O", 0.074, 0.0984, 0.8504], ["O", 0.104, 0.7701, 0.2], ["Zr", 0.3097, 0.9038, 0.4143], ["Si", 0.9422, 0.1926, 0.2641], ["O", 0.2583, 0.758, 0.0199], ["O", 0.9286, 0.9274, 0.2405], ["O", 0.481, 0.3682, 0.446], ["O", 0.6967, 0.9958, 0.3926], ["O", 0.3539, 0.0745, 0.7565], ["O", 0.2484, 0.8729, 0.7746], ["Si", 0.9872, 0.7678, 0.5315], ["Zr", 0.0172, 0.047, 0.5108], ["O", 0.0677, 0.557, 0.3138], ["O", 0.8281, 0.1629, 0.1908], ["O", 0.9606, 0.0144, 0.6699], ["O", 0.5028, 0.6029, 0.4057], ["O", 0.5842, 0.9641, 0.5808], ["O", 0.1428, 0.9761, 0.4046], ["Zr", 0.9005, 0.4943, 0.2811], ["O", 0.1047, 0.466, 0.9121], ["O", 0.141, 0.6833, 0.8279], ["Si", 0.6455, 0.2408, 0.8937], ["O", 0.7686, 0.5269, 0.3819], ["Zr", 0.0932, 0.7885, 0.0046], ["O", 0.5084, 0.2813, 0.8827], ["O", 0.0586, 0.1377, 0.198], ["O", 0.9758, 0.4899, 0.0969], ["O", 0.503, 0.8945, 0.0661], ["O", 0.6092, 0.5454, 0.8564], ["Si", 0.3978, 0.6439, 0.3239], ["Si", 0.3543, 0.9429, 0.714], ["Zr", 0.4842, 0.4626, 0.931], ["Si", 0.2004, 0.2788, 0.552], ["O", 0.587, 0.5122, 0.5847], ["Si", 0.1308, 0.8025, 0.7573], ["O", 0.7816, 0.5275, 0.7047], ["O", 0.1323, 0.5606, 0.6241], ["O", 0.7892, 0.5701, 0.1493], ["O", 0.309, 0.7267, 0.3924], ["O", 0.3158, 0.2193, 0.4974], ["Si", 0.4809, 0.4965, 0.502], ["O", 0.6374, 0.0434, 0.1705], ["Zr", 0.3577, 0.243, 0.7867], ["O", 0.7198, 0.3451, 0.8383], ["O", 0.1596, 0.3822, 0.4674]]}, "structure_after_r2scan": {"lattice_angstrom": [[11.494, 0.276, -0.065], [0.276, 11.575, 0.231], [-0.065, 0.231, 11.832]], "sites_fractional": [["O", 0.4778, 0.8646, 0.7439], ["O", 0.6494, 0.74, 0.642], ["O", 0.0475, 0.8652, 0.8401], ["O", 0.5868, 0.492, 0.2404], ["O", 0.6965, 0.932, 0.988], ["O", 0.6693, 0.1178, 0.8325], ["O", 0.7021, 0.904, 0.7713], ["Zr", 0.3584, 0.8323, 0.1218], ["Zr", 0.0849, 0.9702, 0.2389], ["O", 0.4725, 0.267, 0.6567], ["Si", 0.7308, 0.4867, 0.8275], ["O", 0.3741, 0.5438, 0.0444], ["O", 0.3312, 0.9316, 0.5744], ["Zr", 0.7966, 0.8669, 0.3405], ["Zr", 0.1847, 0.5343, 0.4706], ["O", 0.696, 0.7364, 0.4077], ["Si", 0.605, 0.8636, 0.6834], ["O", 0.116, 0.162, 0.5624], ["O", 0.083, 0.8074, 0.6291], ["O", 0.4738, 0.9617, 0.3836], ["Si", 0.8683, 0.5884, 0.0376], ["Si", 0.7298, 0.9914, 0.868], ["Si", 0.6307, 0.9225, 0.1065], ["O", 0.936, 0.7061, 0.0168], ["O", 0.1903, 0.433, 0.1165], ["O", 0.307, 0.5546, 0.2652], ["Si", 0.0395, 0.6958, 0.3044], ["O", 0.8692, 0.0008, 0.882], ["O", 0.8098, 0.5375, 0.9297], ["O", 0.0388, 0.2903, 0.0269], ["Si", 0.5495, 0.3795, 0.1792], ["O", 0.4072, 0.3659, 0.1868], ["O", 0.0845, 0.7202, 0.4348], ["O", 0.4602, 0.7162, 0.2186], ["Zr", 0.1842, 0.4959, 0.7683], ["O", 0.9406, 0.3345, 0.2831], ["Si", 0.9831, 0.0003, 0.8054], ["O", 0.2687, 0.1975, 0.9392], ["O", 0.9364, 0.1309, 0.3928], ["Si", 0.0782, 0.42, 0.0334], ["O", 0.582, 0.4043, 0.0487], ["O", 0.6158, 0.2594, 0.2231], ["O", 0.3467, 0.5286, 0.5358], ["Zr", 0.1256, 0.1452, 0.9958], ["Si", 0.6958, 0.1684, 0.1542], ["Si", 0.3182, 0.4743, 0.1499], ["Si", 0.4601, 0.248, 0.5235], ["O", 0.5477, 0.153, 0.4707], ["O", 0.223, 0.3139, 0.6835], ["O", 0.9006, 0.6709, 0.564], ["Zr", 0.6566, 0.6407, 0.2749], ["O", 0.6835, 0.8179, 0.1932], ["Si", 0.5779, 0.0173, 0.4558], ["Zr", 0.7325, 0.6134, 0.5678], ["O", 0.9009, 0.7025, 0.2969], ["O", 0.6965, 0.2024, 0.0217], ["O", 0.3389, 0.4301, 0.8241], ["O", 0.0992, 0.9685, 0.0596], ["O", 0.2771, 0.9309, 0.2298], ["O", 0.9249, 0.8802, 0.477], ["O", 0.0663, 0.0956, 0.8507], ["O", 0.1011, 0.7713, 0.2057], ["Zr", 0.3165, 0.9097, 0.4132], ["Si", 0.9409, 0.1969, 0.2692], ["O", 0.2431, 0.7707, 0.0169], ["O", 0.9244, 0.9311, 0.2439], ["O", 0.4812, 0.3684, 0.4516], ["O", 0.7015, 0.9966, 0.3951], ["O", 0.3616, 0.0713, 0.7495], ["O", 0.2521, 0.8766, 0.7673], ["Si", 0.9912, 0.7643, 0.5346], ["Zr", 0.016, 0.0413, 0.516], ["O", 0.0687, 0.5548, 0.3141], ["O", 0.8285, 0.1671, 0.1963], ["O", 0.9567, 0.0128, 0.6736], ["O", 0.4984, 0.597, 0.3973], ["O", 0.5895, 0.9583, 0.5809], ["O", 0.1418, 0.9715, 0.4068], ["Zr", 0.9001, 0.4998, 0.2784], ["O", 0.0933, 0.4698, 0.906], ["O", 0.1718, 0.6681, 0.8002], ["Si", 0.6516, 0.24, 0.8958], ["O", 0.7716, 0.5287, 0.3811], ["Zr", 0.0771, 0.8037, 0.0203], ["O", 0.5123, 0.2813, 0.8852], ["O", 0.058, 0.1419, 0.2056], ["O", 0.9709, 0.4954, 0.0937], ["O", 0.4948, 0.9081, 0.0717], ["O", 0.5985, 0.5421, 0.8435], ["Si", 0.3914, 0.6488, 0.3186], ["Si", 0.3596, 0.9411, 0.7082], ["Zr", 0.4776, 0.4642, 0.9264], ["Si", 0.2048, 0.2644, 0.5552], ["O", 0.5897, 0.5151, 0.5795], ["Si", 0.1435, 0.7974, 0.754], ["O", 0.7863, 0.5218, 0.709], ["O", 0.1169, 0.543, 0.6156], ["O", 0.7854, 0.5837, 0.1509], ["O", 0.3109, 0.7364, 0.389], ["O", 0.3259, 0.2099, 0.5042], ["Si", 0.4813, 0.4964, 0.5013], ["O", 0.6444, 0.0414, 0.171], ["Zr", 0.3641, 0.2378, 0.7877], ["O", 0.7265, 0.345, 0.8455], ["O", 0.1613, 0.3693, 0.467]]}, "run_times": ["r²SCAN and HSE06 on the channel's crystal in our DFT code (8 atoms): 44 s on 16 vCPUs (Intel Xeon).", "melt, quench and vibrations of the glass with PET-MAD, 6 runs (105 atoms): 914 to 1,838 s each on 4 vCPUs (AMD EPYC, Intel Xeon).", "r²SCAN relaxation of the glass in our DFT code, 6 runs (105 atoms): 167 to 313 s each on 16 vCPUs (AMD EPYC).", "levels of the glass in our DFT code, once with HSE06 and twice with dielectric-dependent PBE0, 6 runs (105 atoms): 193 to 270 s each on 16 vCPUs (AMD EPYC).", "melt and quench of the insulator on the channel with PET-MAD, 10 runs (239 atoms): 1,004 to 1,331 s each on 16 vCPUs (AMD EPYC).", "r²SCAN relaxation of the stack in our DFT code, 10 runs (239 atoms): 202 to 715 s each on 16 vCPUs (AMD EPYC, Intel Xeon)."]}